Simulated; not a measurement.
{"formula": "Co2C", "space_group": "Pnnm", "property": "magnetic ground state among collinear orders", "method": {"name": "r²SCAN", "program": "dft", "known_error": "On metals of V to Ni other than oxides and halides in our tests, it told rightly whether a magnet has a net moment or is an antiferromagnet in 82 of 96, made strong magnets' net moments 14% too large on average, and gave moments to 13 of 22 that have no magnetic order."}, "notes": ["The moments are spins alone, and a site's is that within a sphere whose radius is about 0.4 of its atom's shortest bond.", "r²SCAN puts the magnetic metals Cr, Fe and Co too low in energy beside many of their compounds, so one that has been made can seem unstable, most of all where that element is among its competing phases.", "r²SCAN can give a metal moments that are too large, or that the real one lacks, and can choose the wrong order."], "caution": "Some of these results are doubtful; see the notes after them.", "values": {"magnetic_order": "antiferromagnetic", "kind_of_order_is_decided_in_this_method": true, "net_moment_μB_per_formula_unit": 0.0, "site_moments_μB": {"Co": [0.69, -0.69]}, "list_of_orders": [{"order": "the ground state's order (spins opposed in all of the Co–Co pairs at 2.46 Å, all of the other Co–Co pairs at 2.61 Å, none of the bridged Co–Co pairs at 2.62 Å and all of the Co–Co pairs at 3.66 Å)", "energy_meV_per_magnetic_atom": -17.8}, {"order": "spins opposed in all of the Co–Co pairs at 2.46 Å, none of the other Co–Co pairs at 2.61 Å, half of the bridged Co–Co pairs at 2.62 Å and none of the Co–Co pairs at 3.66 Å", "energy_meV_per_magnetic_atom": -10.0}, {"order": "spins opposed in none of the Co–Co pairs at 2.46 Å, none of the other Co–Co pairs at 2.61 Å, half of the bridged Co–Co pairs at 2.62 Å and all of the Co–Co pairs at 3.66 Å", "energy_meV_per_magnetic_atom": -5.3}, {"order": "parallel spins (0.5 μB on Co)", "energy_meV_per_magnetic_atom": 0}]}, "structure": {"cell": {"a": 4.293, "b": 4.41, "c": 2.855}, "sites": [["Co", "4g", 0.2591, 0.3469, 0], ["C", "2a", 0, 0, 0]], "relaxed_in": "r²SCAN", "starting_structure": "a measured one from the Crystallography Open Database"}, "ground_state": {"method": "r²SCAN", "program": "dft", "energy_above_hull_meV_per_atom": 251}, "notes_on_the_results": {"notes": ["By their coarse meshes of k-points, the list's energies can be several meV off.", "Spins are opposed in all of the Co–Co pairs at 2.47 Å and in all at 2.60 Å. The spins form alternating (100) layers, 2.1 Å apart.", "This is the lowest state found from 17 collinear starts. The list's distances and energies, per Co, are from rougher runs with fewer k-points, on the structure relaxed from parallel spins. With the two compared states relaxed and with the full k-points, this state lies 19.4 meV per Co below parallel spins. The list leaves out further states, from −1.0 up."]}}